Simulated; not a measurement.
{"formula": "Sr3Rh3Cu8", "space_group": "Immm", "property": "orbital make-up of the electronic states", "method": {"name": "r²SCAN, with Löwdin's projections of the states", "program": "our DFT code", "known_error": "In our tests on 61 crystals, our DFT code and VASP agreed within 0.05 eV on a centre and 1 point on a share nine times in ten, but another choice of orbitals often changes a share by 10 to 60% of itself, and typically moves a centre by 0.1 eV, or by 0.3 for an early metal's d and 0.7 for a metal's p."}, "notes": ["Our DFT code projects the states on free atoms' orbitals, made orthogonal by Löwdin's method, and our own script averages over energy, so counts and shares are approximate.", "A shell's centre is the mean energy of the middle 80% of its filled states, over all its element's atoms, and its marks are the means around their 10% and 90% points. Its count includes its share of the bonds, so a formally empty shell has one too.", "Energies are from the Fermi level, and states are counted down to −12 eV. A shell may have gaps between its marks, so its centre is a mean and needn't be a level. Weight in a distant band can pull a mark far out, and the centre too.", "Densities of states are of both spins, and are converged to about 5%, except beside narrow peaks and in dips. Those at the Fermi level are averaged over about 0.1 eV, so beside a steep edge they take in its tail.", "The rest of the states lies in shells that aren't named, such as most elements' outer s, or in no orbital, as between the atoms. Most metals' empty p shells aren't projected on, so their neighbours' counts and shares take in part of that weight.", "The empty d shell of Sr is projected on for the shares, and not for the counts.", "The d shell of Sr is wide enough to take in part of the neighbours' states, so its weight at the Fermi level can be too high."], "structure": {"cell": {"a": 4.185, "b": 10.084, "c": 12.272}, "sites": [["Sr", "2a", 0, 0, 0], ["Sr", "4i", 0, 0, 0.3212], ["Rh", "2d", 0.5, 0, 0.5], ["Rh", "4h", 0, 0.2226, 0.5], ["Cu", "8l", 0, 0.2754, 0.108], ["Cu", "8l", 0, 0.293, 0.3031]], "relaxed_in": "r²SCAN", "starting_structure": "a calculated one from the Alexandria database"}, "values": {"filled_shells": {"Rh 4d": {"electrons_per_atom": 8.8, "centre_eV": -1.75, "lower_mark_eV": -4.0, "upper_mark_eV": -0.4}, "Cu 3d": {"electrons_per_atom": 9.8, "centre_eV": -2.83, "lower_mark_eV": -4.0, "upper_mark_eV": -1.6}}, "states_at_the_fermi_level_per_eV_per_atom": 0.48, "mean_states_per_eV_per_atom_in_ranges_from_the_fermi_level": {"−1.5 to 0 eV": 1.12, "−0.3 to 0 eV": 0.85, "0 to 0.3 eV": 0.44, "0 to 1.5 eV": 0.4}, "shares_at_the_fermi_level_percent": {"Rh 4d": 47, "Cu 3d": 16, "Sr 4d": 14, "the rest": 24}, "states_at_the_fermi_level_per_eV_per_atom_of_its_element": {"Sr 4d": 0.31, "Rh 4d": 1.05, "Cu 3d": 0.13}}, "ground_state": {"method": "r²SCAN", "program": "our DFT code", "energy_above_hull_meV_per_atom": 124, "magnetic_order": "none"}, "notes_on_the_results": {"notes": ["Within 1.5 eV of the Fermi level the density of states, per eV and atom and averaged over about 0.1 eV, is highest (1.62) at −1.20 eV. Within 1.5 eV of the Fermi level it is lowest (0.36) at +0.70 eV."]}, "run_times": {"this_property": ["Our DFT code, r²SCAN single point with density of states, 2 runs (14 atoms, 9×9×9 k-mesh, 17×17×17 k-mesh for the density of states): 3.8 to 5.4 min each on 16 vCPUs (Intel Xeon).", "Of these, the runs added for the analysis of the shells (methods run: r²SCAN) used 86 vCPU-minutes.", "Of these, the runs added for the analysis of the Fermi level (methods run: r²SCAN) used 61 vCPU-minutes.", "A calculation may also rest on runs that weren't added for it."]}}